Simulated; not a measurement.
{"formula": "C5H11N13O7", "space_group": "P-1", "property": "orbital make-up of the electronic states", "method": {"name": "r²SCAN+rVV10, with Löwdin's projections of the states", "program": "our DFT code", "known_error": "In our tests on 61 crystals, our DFT code and VASP agreed within 0.05 eV on a centre and 1 point on a share nine times in ten, but another choice of orbitals often changes a share by 10 to 60% of itself, and typically moves a centre by 0.1 eV, or by 0.3 for an early metal's d and 0.7 for a metal's p."}, "notes": ["Our DFT code projects the states on free atoms' orbitals, made orthogonal by Löwdin's method, and our own script averages over energy, so counts and shares are approximate.", "A shell's centre is the mean energy of the middle 80% of its filled states, over all its element's atoms, and its marks are the means around their 10% and 90% points. Its count includes its share of the bonds, so a formally empty shell has one too.", "Energies are from the valence-band top, and states are counted down to −12 eV. A shell may have gaps between its marks, so its centre is a mean and needn't be a level. Weight in a distant band can pull a mark far out, and the centre too.", "The shares of the highest filled and the lowest empty state are means over any states that are degenerate with them. Those within 0.3 eV can differ, since a flatter band nearby can outweigh that state.", "The rest of the states lies in shells that aren't named, such as most elements' outer s, or in no orbital, as between the atoms.", "The remaining notes are on the crystal's structure and ground state.", "In a crystal of molecules, the gap in r²SCAN+rVV10 was typically 35 to 45% narrower than by G₀W₀ in our tests."], "caution": "Some of these results are doubtful; see the notes after them.", "structure": {"cell": {"a": 6.253, "b": 9.647, "c": 11.062, "alpha": 77.82, "beta": 76.99, "gamma": 88.97}, "sites": [["C", "2i", 0.1405, 0.0407, 0.1406], ["C", "2i", 0.1653, 0.8231, 0.2424], ["C", "2i", 0.2163, 0.6749, 0.2687], ["C", "2i", 0.3144, 0.4658, 0.2336], ["C", "2i", 0.3411, 0.3438, 0.4201], ["H", "2i", -0.0041, 0.1056, 0.3184], ["H", "2i", 0.1069, 0.2489, 0.073], ["H", "2i", 0.1174, 0.825, 0.5018], ["H", "2i", 0.1491, 0.7022, 0.6157], ["H", "2i", 0.2159, 0.1508, 0.9573], ["H", "2i", 0.2047, 0.6082, 0.0043], ["H", "2i", 0.2594, 0.8802, 0.0387], ["H", "2i", 0.294, 0.3739, 0.6005], ["H", "2i", 0.3923, 0.2075, 0.5766], ["H", "2i", 0.4642, 0.6493, 1.0017], ["H", "2i", 0.4641, 0.1702, 0.3367], ["O", "2i", 0.0837, 0.6084, 0.8536], ["O", "2i", 0.1345, 0.8046, 0.5891], ["O", "2i", 0.2032, 0.5224, 0.6857], ["O", "2i", 0.2436, 0.4063, 0.87], ["O", "2i", 0.3235, 0.1407, 0.7944], ["O", "2i", 0.379, 0.9153, 0.8542], ["O", "2i", 0.4557, 0.0166, 0.6542], ["N", "2i", 0.0701, 0.0291, 0.2665], ["N", "2i", 0.0852, 0.8936, 0.3302], ["N", "2i", 0.1483, 0.1544, 0.0501], ["N", "2i", 0.1772, 0.5117, 0.8047], ["N", "2i", 0.2021, 0.9097, 0.1239], ["N", "2i", 0.2178, 0.6011, 0.383], ["N", "2i", 0.2702, 0.5983, 0.1743], ["N", "2i", 0.2789, 0.4707, 0.3587], ["N", "2i", 0.3041, 0.6569, 0.0458], ["N", "2i", 0.3437, 0.3061, 0.5408], ["N", "2i", 0.3853, 0.0236, 0.7687], ["N", "2i", 0.3867, 0.3462, 0.2077], ["N", "2i", 0.4006, 0.2702, 0.328]], "relaxed_in": "r²SCAN+rVV10", "starting_structure": "a measured one from the Crystallography Open Database"}, "values": {"filled_shells": {"C 2p": {"electrons_per_atom": 2.0, "centre_eV": -6.95, "lower_mark_eV": -10.9, "upper_mark_eV": -2.4}, "H 1s": {"electrons_per_atom": 0.4, "centre_eV": -8.35, "lower_mark_eV": -11.0, "upper_mark_eV": -5.6}, "O 2p": {"electrons_per_atom": 4.6, "centre_eV": -3.79, "lower_mark_eV": -8.8, "upper_mark_eV": -1.3}, "N 2p": {"electrons_per_atom": 3.2, "centre_eV": -6.15, "lower_mark_eV": -10.4, "upper_mark_eV": -1.5}}, "shares_within_0.3_eV_of_the_valence_band_top_percent": {"N 2p": 86, "C 2p": 8, "O 2p": 3, "H 1s": 1, "the rest": 1}, "shares_within_0.3_eV_of_the_conduction_band_bottom_percent": {"N 2p": 63, "C 2p": 32, "O 2p": 1, "H 1s": 1, "the rest": 4}, "shares_of_the_highest_filled_state_percent": {"N 2p": 87, "C 2p": 7, "O 2p": 4, "H 1s": 1, "the rest": 1}, "shares_of_the_lowest_empty_state_percent": {"N 2p": 62, "C 2p": 33, "H 1s": 1, "the rest": 4}}, "ground_state": {"method": "r²SCAN+rVV10", "program": "our DFT code", "energy_above_hull_meV_per_atom": 401, "magnetic_order": "none"}, "notes_on_the_results": {"notes": ["What a shell has below the lowest energy that is counted, as in the 2s bands of N, O and F, is left out, so its count can be short. That limit may run through a band here, so the marks and centres of C 2p, H 1s and N 2p may depend on it.", "The remaining notes are on the crystal's structure and ground state.", "Its volume ends 5% smaller than in the measured structure from which it began. The calculation leaves out thermal and zero-point expansion."]}, "run_times": {"this_property": ["Our DFT code, r²SCAN+rVV10 single point with density of states (72 atoms, 36 k-points, 324-point k-mesh for the density of states): 5.1 min on 16 vCPUs (Intel Xeon)."]}}